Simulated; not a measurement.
{"formula": "Bi2Ru2O7", "space_group": "Fd-3m", "property": "magnetic ground state among collinear orders", "method": {"name": "r²SCAN", "program": "dft", "known_error": "On oxides and halides that come out as metals without a U in our tests, it told rightly whether a magnet has a net moment or is an antiferromagnet in 25 of 44, and gave moments to 32 of 38 that have no magnetic order."}, "notes": ["The moments are spins alone, and a site's is that within a sphere whose radius is about 0.4 of its atom's shortest bond. That holds only a third to three quarters of a 4d or 5d ion's spin.", "A label such as O2 counts that element's sites, in the structure's order.", "The values with spin–orbit coupling rest on a further run, with no atom moved and the spins started along c. All the others leave it out.", "Without a U, r²SCAN can turn an insulating oxide or halide with moments into a metal.", "The magnetic orders were compared without spin–orbit coupling, which is strong on Ru, and can change which is lowest.", "r²SCAN can give a metal moments that are too large, or that the real one lacks, and can choose the wrong order."], "caution": "Some of these results are doubtful; see the notes after them.", "values": {"magnetic_order": "antiferromagnetic", "kind_of_order_is_decided_in_this_method": true, "net_moment_μB_per_formula_unit": 0.0, "site_moments_μB": {"Ru": [0.97, -0.97], "O2": [0.12, -0.12, 0.0]}, "with_spin_orbit": {"sizes_of_spin_moments_μB": {"Ru": 0.91}}, "without_it_on_the_same_k_points": {"sizes_of_spin_moments_μB": {"Ru": 0.96}}, "list_of_orders": [{"order": "the ground state's order (spins opposed in 2/3 of the Ru–Ru pairs at 3.64 Å and 2/3 at 6.30 Å)", "energy_meV_per_magnetic_atom": -66}, {"order": "spins opposed in 2/3 of the Ru–Ru pairs at 3.64 Å and 1/3 at 6.30 Å", "energy_meV_per_magnetic_atom": -58}, {"order": "spins opposed in half of the Ru–Ru pairs at 3.64 Å and half at 6.30 Å", "energy_meV_per_magnetic_atom": -36}, {"order": "spins opposed in 1/3 of the Ru–Ru pairs at 3.64 Å and 2/3 at 6.30 Å", "energy_meV_per_magnetic_atom": -29}, {"order": "no moments", "energy_meV_per_magnetic_atom": 0}]}, "structure": {"origin_choice": 2, "cell": {"a": 10.333}, "sites": [["Bi", "16c", 0, 0, 0], ["Ru", "16d", 0.5, 0.5, 0.5], ["O", "8a", 0.125, 0.125, 0.125], ["O", "48f", 0.4221, 0.125, 0.125]], "relaxed_in": "r²SCAN", "starting_structure": "a calculated one from the Materials Project"}, "measured": ["Measurements find no magnetic order, down to 5 K, by magnetic susceptibility, on a polycrystal (Haas et al., arXiv:cond-mat/0205519, 2002)."], "ground_state": {"method": "r²SCAN", "program": "dft", "energy_above_hull_meV_per_atom": 8}, "notes_on_the_results": {"notes": ["By their coarse meshes of k-points, the list's energies can be several meV off.", "Two compounds that might be among its lowest competing phases, Bi₁₅Ru₁₆O₅₅ (from the Materials Project, space group Cm, with 172 atoms in its primitive cell) and Bi₁₆Ru₁₆O₅₅ (from the Materials Project, space group R-3m, with 174 atoms in its primitive cell), went uncalculated, so the energy above the hull may be too low.", "Spins are opposed in 2/3 of the Ru–Ru pairs at 3.65 Å. The spins form alternating (100) layers, 2.6 Å apart.", "This is the lowest state found from six collinear starts. The list's distances and energies, per Ru, are from rougher runs with fewer k-points, on the structure relaxed from parallel spins. With the two compared states relaxed and with the full k-points, this state lies 78 meV per Ru below the state without moments.", "In its magnetic order, a distortion shifts atoms by up to 0.01 Å, which is averaged out in the structure that is given."]}}